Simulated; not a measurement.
{"formula": "BaCu2GeS4", "space_group": "P3_121", "property": "relaxed structure and ground state", "method": {"name": "PBE", "program": "dft", "in_general": "The crystal is relaxed with density functional theory in a plane-wave PAW code, using PBE, a GGA functional, with spin. DFT starts from a learned potential's guess (PET-MAD or PET-OMat) where that lies near the starting structure, and from the starting structure too where the guess goes far. A few collinear magnetic orders are tried wherever a moment survives, and the relaxation keeps the starting symmetry unless such an order lowers it. All this is at 0 K, for perfectly ordered crystals, without zero-point energy, spin–orbit coupling, a Hubbard U or long-range dispersion forces."}, "structure": {"cell": {"a": 6.28, "c": 15.543}, "sites": [["Ba", "3a", 0.4325, 0, "1/3"], ["Cu", "6c", 0.0688, 0.4247, 0.4222], ["Ge", "3b", 0.289, 0, "5/6"], ["S", "6c", 0.0476, 0.5332, 0.0521], ["S", "6c", 0.0962, 0.7634, 0.4985]], "relaxed_in": "PBE", "starting_structure": "a measured one from the Crystallography Open Database", "before_relaxation": {"space_group": "P3_1", "cell": {"a": 6.215, "c": 15.534}, "sites": [["Ba", "3a", 0, 0.4363, 0], ["Cu", "3a", 0.0746, 0.4109, 0.7561], ["Cu", "3a", 0.4083, 0.075, 0.9097], ["Ge", "3a", 0, 0.286, 0.4991], ["S", "3a", 0.0379, 0.5199, 0.3892], ["S", "3a", 0.0931, 0.7626, 0.8316], ["S", "3a", 0.3298, 0.2375, 0.5051], ["S", "3a", 0.5166, 0.037, 0.2816]]}}, "values": {"volume_Å3_per_atom": 22.12, "density_g_per_cm3": 4.37, "formation_energy_eV_per_atom": -0.83, "band_gap_eV": 0.91, "least_direct_gap_eV": 0.91, "magnetic_order": "none"}, "measured": ["Measured at an unlisted temperature, in space group P3_1: a = 6.215 Å and c = 15.534 Å (Zeitschrift für Naturforschung B 34, 386, 1979; COD 7221250). The relaxed volume is 2.2% larger. The relaxed crystal is more symmetric than the measured one: its cell's shape differs by strains of up to 0.7%, and its atoms are displaced by up to 0.13 Å."], "notes_on_the_results": {"notes": ["Relaxed BaCu₂GeS₄: space group P3_121, 24 atoms in the primitive cell, 22.12 Å³ per atom, 4.37 g/cm³", "The crystal began in space group P3_1 with 24 atoms in the primitive cell, and ended within 0.03 Å of this higher symmetry.", "Neighbours: Ba has 8 S at 3.18 to 3.26 Å. Cu has 4 S at 2.34 to 2.40 Å [CuS₄, with angles of 96 to 130°]. Ge has 4 S at 2.27 Å [GeS₄ tetrahedron, angles 105 to 117°]. S1 has 1 Ge at 2.27 Å, 2 Cu at 2.34 and 2.40 Å and 2 Ba at 3.23 and 3.26 Å. S2 has 1 Ge at 2.27 Å, 2 Cu at 2.35 and 2.37 Å and 2 Ba at 3.18 and 3.20 Å. The shortest Ba–Cu distance is 3.45 Å and Cu–Ge 3.70 Å.", "DFT ends in this structure both from the starting structure and from a learned potential's guess.", "Formation energy: −0.830 eV per atom, from bcc Ba (space group Im-3m), fcc Cu (space group Fm-3m), Ge (space group Fd-3m) and orthorhombic S₈ (space group Fddd).", "Magnetism: no moments survive from a start with parallel spins.", "Band gap (PBE): 0.91 eV, direct, at Γ."], "on_the_method": {"caveats": ["It was published in P3₁, but has P3₁21 within 0.1 Å."]}}, "run_times": {"this_calculation": ["The learned potential PET-MAD, first guess at the structure, which DFT may not use (24 atoms): 11 s on 4 vCPUs (Intel Xeon).", "PBE single point, 4 runs (24 atoms): from 30 s (72 k-points) to 49 s (32 k-points, spin-polarised) on 4 vCPUs (AMD EPYC), summing to 2.8 min.", "PBE relaxation, 4 runs (24 atoms): from 6 s (32 k-points, 2 steps) to 18 s (72 k-points, 2 steps) on 16 vCPUs, summing to 52 s.", "PBE relaxation (24 atoms, 12 k-points, 4 steps): 15 s on 4 vCPUs (AMD EPYC).", "PBE single point with band energies (24 atoms, 50 k-points, bands at 64 k-points): 22 s on 16 vCPUs (AMD EPYC).", "PBE single point with band energies, 2 runs (24 atoms, 50 k-points): 31 s (bands at 7 k-points) and 33 s (bands at 3 k-points) on 4 vCPUs (AMD EPYC).", "Together these used 37 vCPU-minutes."]}}